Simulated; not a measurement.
{"formula": "SrLaPdPt", "space_group": "Amm2", "property": "relaxed structure and formation energy", "method": {"name": "r²SCAN", "program": "our DFT code", "known_error": "On alloys and other crystals with few anions or none in our tests, it missed measured formation enthalpies by 0.05 eV per atom and volumes by 1.5% on average. Its competing phases and elements may have used any of our builds. Put on one zero, their energies agreed within 0.13 meV per atom in nine of ten, but about one magnetic run in fifty ended in another state."}, "notes": ["A learned potential took the relaxation's first steps, and DFT finished it. No distortion of lower symmetry was looked for, except any that an order of spins or orbitals brings, so the crystal may be unstable against one.", "The values with spin–orbit coupling rest on a further run, with no atom moved. All the others leave it out. In our tests on six compounds, our DFT code and VASP differed by 0.01 eV per atom on average in the coupling's effect on the formation energy.", "The hull is built from a list of measured and predicted phases of these elements, in the same method. Most of those were relaxed by a learned potential and then loosely by DFT, which in a few left the potential's cell as it was.", "In our tests the cohesive energies of 22 transition metals missed by 0.4 eV per atom on average, and a compound carries its elements' errors in proportion.", "The states at the Fermi level are averaged over about 0.1 eV.", "Our list of phases has no other structure of this formula, so none was compared."], "structure": {"cell": {"a": 4.455, "b": 4.068, "c": 11.513}, "sites": [["Sr", "2a", 0, 0, 0], ["La", "2b", 0.5, 0, 0.2722], ["Pd", "2b", 0.5, 0, 0.5661], ["Pt", "2a", 0, 0, 0.7265]], "relaxed_in": "r²SCAN", "before_relaxation": {"source": "a calculated one from the Alexandria database", "space_group": "Amm2", "cell": {"a": 4.502, "b": 4.069, "c": 11.54}, "sites": [["Sr", "2a", 0, 0, 0], ["La", "2b", 0.5, 0, 0.2724], ["Pd", "2b", 0.5, 0, 0.5663], ["Pt", "2a", 0, 0, 0.7277]]}}, "values": {"formation_energy_eV_per_atom": -0.921, "energy_above_hull_meV_per_atom": 18, "cohesive_energy_eV_per_atom": 4.8, "band_gap_eV": 0.0, "states_at_fermi_level_per_eV_per_atom": 0.56, "unenhanced_sommerfeld_coefficient_mJ_per_K2_per_mol_of_atoms": 1.33, "density_g_per_cm3": 8.4, "volume_Å3_per_atom": 26.08, "magnetic_order": "none", "formation_energy_with_spin_orbit_eV_per_atom": -0.895, "band_gap_with_spin_orbit_eV": 0.0, "states_at_fermi_level_with_spin_orbit_per_eV_per_atom": 0.57, "dimensions_of_bonding": 3, "is_polar": true, "nearest_neighbours_Å": {"Pd–Pt": 2.89, "La–Pt": 3.06, "Sr–Pd": 3.11}, "neighbours": {"Sr": "4 Pd at 3.11 Å and 3 Pt (1 at 3.15 and 2 at 3.31 Å)", "La": "4 Pt at 3.06 Å and 3 Pd (2 at 3.13 and 1 at 3.38 Å)", "Pd": "2 Pt at 2.89 Å, 4 Sr at 3.11 Å and 3 La (2 at 3.13 and 1 at 3.38 Å)", "Pt": "2 Pd at 2.89 Å, 4 La at 3.06 Å and 3 Sr (1 at 3.15 and 2 at 3.31 Å)"}, "shortest_distances_of_other_pairs_Å": {"Sr–La": 3.84}, "lowest_mixture_of_other_formulas": [{"formula": "LaPt", "space_group": "Cmcm", "share_of_atoms": 0.5, "formation_energy_eV_per_atom": -1.273, "structure_is_from": "the Materials Project"}, {"formula": "SrPd", "space_group": "Cmcm", "share_of_atoms": 0.5, "formation_energy_eV_per_atom": -0.606, "structure_is_from": "the Materials Project"}], "energy_above_that_mixture_meV_per_atom": 18}, "notes_on_the_results": {"notes": ["The formation energy is relative to fcc Sr (ferromagnetic in r²SCAN, unlike the real metal; the moments lower that metal by about 8 meV per Sr atom), double hcp La, fcc Pd (ferromagnetic in r²SCAN, unlike the real metal; the moments lower that metal by about 10 meV per Pd atom) and fcc Pt.", "No lower state came from starting with parallel or opposed spins."]}, "run_times": {"relaxation_and_ground_state": ["The learned potential PET-MAD, first guess at the structure, which DFT may not use (4 atoms): 15 s on 4 vCPUs (AMD EPYC).", "Our DFT code, r²SCAN single point, 9 runs: from 10 s (4 atoms, 324 k-points, light settings) to 32 s (8 atoms, 160 k-points, spin-polarised, light settings) on 4 vCPUs (AMD EPYC), summing to 2.4 min.", "Our DFT code, r²SCAN single point, 2 runs (8 atoms, 192 k-points, spin-polarised, light settings): 13 to 15 s each on 16 vCPUs (AMD EPYC).", "Our DFT code, r²SCAN relaxation (4 atoms, 420 k-points, 5 steps): 21 s on 4 vCPUs (AMD EPYC).", "Our DFT code, r²SCAN relaxation (4 atoms, 2,112 k-points, 7 steps): 34 s on 16 vCPUs (AMD EPYC).", "Our DFT code, r²SCAN single point with band energies (4 atoms, 480 k-points, bands at 318 k-points): 21 s on 4 vCPUs (AMD EPYC).", "Our DFT code, r²SCAN single point with density of states (4 atoms, 1,500 k-points): 35 s on 4 vCPUs (AMD EPYC).", "Our DFT code, r²SCAN+SOC single point with density of states (4 atoms, 1,500 k-points): 48 s on 16 vCPUs (Intel Xeon).", "Together these used 45 vCPU-minutes."]}}